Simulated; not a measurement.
{"series": "Core levels after adsorption of the compounds MH3 on amorphous HfO₂ with 6.7 OH per nm²", "what_changes": "the central atom M", "about": "These values are gathered from the members' own records, and the series may have further members that aren't given here. A pair of members is compared in the methods that have both. The methods disagree on it if two put it in opposite orders, each by more than any stated margin, and it's otherwise too close to tell if one is within that margin. Signs are counted likewise. A percentage is null where the mean size is within the margin. Agreement between methods doesn't show that they're right.", "quantities": [{"quantity": "shift of the named atom's line from the free molecule's, in eV", "methods_and_checks": ["Plane-wave PAW DFT in VASP 6.6.1, as the difference of total energies with and without a core hole, corrected on a surface for the hole's periodic images. Each functional takes the same structure, which r²SCAN+rVV10 in our DFT code relaxed, mostly from a learned potential's proposal. Each element's binding energies are tied to one measured line, so the functionals' agreement on their size shows little, and it's their changes between members that test them. The runs have a frozen core, and on our test molecules r²SCAN's 2p shifts of Al, Si, P and S were on average 6 to 7% larger than all-electron PySCF's, by up to 0.6 eV, and some metals' were off by as large a share or more. A small shift whose initial- and final-state parts nearly cancel can be off by a larger one. A member with unlike atoms of an element gives the sort that its note names. Unless the quantity names an element, that atom can be of another element from one member to the next, as the one that binds comes first. Outside metals each face has its own zero, its vacuum level, so a change of binding energy between faces includes that of their potentials, and spectra wouldn't show it as it stands. Members can differ in their site and coverage, and their own records have the known errors."], "members": [{"member": "BH3", "note": "1s of B in BH3, bonded to 3 H, and to O of the surface; counted from free BH3's B bonded to 3 H; its sort is unchecked against measurements", "r²SCAN": -3.83, "HSE06": -3.8, "PBEsol": -4.04}, {"member": "PH3", "note": "2p3/2 of P in PH3, bonded to 3 H, and to Hf of the surface; counted from free PH3's P bonded to 3 H; its sort is unchecked against measurements", "r²SCAN": -1.04, "HSE06": -0.97, "PBEsol": -1.17}, {"member": "AsH3", "note": "3d5/2 of As in AsH3, bonded to 3 H, and to Hf of the surface; counted from free AsH3's As bonded to 3 H; its sort is unchecked against measurements", "r²SCAN": -1.16, "HSE06": -1.1, "PBEsol": -1.29}], "agreement": {"margin": 0.1, "all methods": {"on_each_member's_sign": {"agree": 3, "disagree": 0}, "on_each_pair's_order": {"agree": 3, "disagree": 0}}, "HSE06 against r²SCAN": {"on_each_member's_sign": {"agree": 3, "disagree": 0}, "on_each_pair's_order": {"agree": 3, "disagree": 0}, "mean_difference": 0.0533, "mean_absolute_difference_as_percent_of_the_mean_size": 2.7, "mean_absolute_difference_in_changes_between_members_as_percent_of_their_mean_size": 1.4}, "PBEsol against r²SCAN": {"on_each_member's_sign": {"agree": 3, "disagree": 0}, "on_each_pair's_order": {"agree": 3, "disagree": 0}, "mean_difference": -0.157, "mean_absolute_difference_as_percent_of_the_mean_size": 7.8, "mean_absolute_difference_in_changes_between_members_as_percent_of_their_mean_size": 2.9}}}, {"quantity": "shift from the substrate's own line, of a surface atom that the species has changed, in eV", "methods_and_checks": ["Plane-wave PAW DFT in VASP 6.6.1, as the difference of total energies with and without a core hole, corrected on a surface for the hole's periodic images. Each functional takes the same structure, which r²SCAN+rVV10 in our DFT code relaxed, mostly from a learned potential's proposal. Each element's binding energies are tied to one measured line, so the functionals' agreement on their size shows little, and it's their changes between members that test them. The runs have a frozen core, and on our test molecules r²SCAN's 2p shifts of Al, Si, P and S were on average 6 to 7% larger than all-electron PySCF's, by up to 0.6 eV, and some metals' were off by as large a share or more. A small shift whose initial- and final-state parts nearly cancel can be off by a larger one. A member with unlike atoms of an element gives the sort that its note names. Unless the quantity names an element, that atom can be of another element from one member to the next, as the one that binds comes first. Outside metals each face has its own zero, its vacuum level, so a change of binding energy between faces includes that of their potentials, and spectra wouldn't show it as it stands. Members can differ in their site and coverage, and their own records have the known errors."], "members": [{"member": "BH3", "note": "1s of surface O bonded to 3 Hf, and to B of the species; its sort is unchecked against measurements", "r²SCAN": 1.48, "HSE06": 1.48, "PBEsol": 1.4}, {"member": "PH3", "note": "4f7/2 of surface Hf bonded to 6 O, and to P of the species; its sort is unchecked against measurements", "r²SCAN": 0.23, "HSE06": 0.24, "PBEsol": 0.21}, {"member": "AsH3", "note": "4f7/2 of surface Hf bonded to 6 O, and to As of the species; its sort is unchecked against measurements", "r²SCAN": 0.24, "HSE06": 0.25, "PBEsol": 0.22}], "agreement": {"margin": 0.1, "all methods": {"on_each_member's_sign": {"agree": 3, "disagree": 0}, "on_each_pair's_order": {"agree": 2, "disagree": 0, "too_close_to_tell": 1}}, "HSE06 against r²SCAN": {"on_each_member's_sign": {"agree": 3, "disagree": 0}, "on_each_pair's_order": {"agree": 2, "disagree": 0, "too_close_to_tell": 1}, "mean_difference": 0.00667, "mean_absolute_difference_as_percent_of_the_mean_size": 1.0, "mean_absolute_difference_in_changes_between_members_as_percent_of_their_mean_size": 0.8}, "PBEsol against r²SCAN": {"on_each_member's_sign": {"agree": 3, "disagree": 0}, "on_each_pair's_order": {"agree": 2, "disagree": 0, "too_close_to_tell": 1}, "mean_difference": -0.04, "mean_absolute_difference_as_percent_of_the_mean_size": 6.2, "mean_absolute_difference_in_changes_between_members_as_percent_of_their_mean_size": 4.8}}}]}